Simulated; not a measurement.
{"formula": "BaSr3Si2", "space_group": "Pmc2_1", "property": "dielectric response", "method": {"name": "r²SCAN perturbation theory, at 0 K", "program": "dft", "known_error": "In our tests against measurements, in r²SCAN, electronic permittivities of main-group and closed-shell compounds were typically 4% too high (65 crystals), and static ones from 20 to 40 were 16% off (20, mostly measured at room temperature)."}, "notes": ["In our tests on crystals that have gaps under 1.5 eV and no Pb or Bi, the electronic permittivity was up to 40% off.", "The indices and the reflectance, at normal incidence, hold well below the gap and above the vibrations, and the polarisability is by Clausius and Mossotti's relation. A single permittivity is a mean over directions, and the single index and the reflectance follow from the mean electronic permittivity. The principal indices are listed lowest first, and the birefringence is their spread.", "Tensors have x along a and y in the plane of a and b, and a Born tensor is that of the atom at its site's listed position, with a row for each direction of the field. An element's sites are numbered in the structure's order.", "The listed frequencies are harmonic, at Γ and transverse, with each degenerate set given once. Stability away from Γ wasn't calculated.", "The static permittivity is for a cell that keeps its shape, so it leaves out any part from a piezoelectric strain."], "caution": "Some of these results are doubtful; see the notes after them.", "values": {"static_permittivity": 29.3, "electronic_permittivity": 13.6, "ionic_permittivity": 15.7, "refractive_index": 3.69, "principal_refractive_indices": [3.569, 3.694, 3.805], "birefringence": 0.236, "reflectance_below_the_gap": 0.329, "electronic_polarisability_Å3_per_formula_unit": 40.3, "static_permittivity_tensor": [[34.9, 0, 0], [0, 23.6, 0], [0, 0, 29.4]], "electronic_permittivity_tensor": [[14.5, 0, 0], [0, 12.7, 0], [0, 0, 13.6]], "born_charges_e": [{"site": "Ba", "mean": 2.4, "tensor": [[2.72, 0, 0], [0, 2.1, 0.06], [0, 0.13, 2.38]]}, {"site": "Sr1", "mean": 1.68, "tensor": [[1.57, 0, 0], [0, 1.73, -0.01], [0, 0.13, 1.76]]}, {"site": "Sr2", "mean": 1.74, "tensor": [[1.71, 0, 0], [0, 1.69, 0.11], [0, 0.15, 1.83]]}, {"site": "Sr3", "mean": 2.32, "tensor": [[2.54, 0, 0], [0, 2.25, 0.02], [0, 0, 2.17]]}, {"site": "Si1", "mean": -4.02, "tensor": [[-4.08, 0, 0], [0, -3.96, -0.08], [0, 0.17, -4.01]]}, {"site": "Si2", "mean": -4.13, "tensor": [[-4.45, 0, 0], [0, -3.8, -0.13], [0, -0.03, -4.13]]}], "infrared_active_frequencies_cm-1": [53, 58, 58, 59, 70, 73, 84, 90, 91, 93, 104, 111, 119, 120, 121, 125, 133, 164, 170, 173, 173, 180, 193, 203, 204, 228, 230], "permittivity_that_each_adds": [0.78, 0.61, 0.12, 0.0, 0.09, 0.09, 3.54, 0.81, 0.02, 0.03, 0.04, 0.41, 0.01, 0.01, 0.18, 0.0, 0.0, 3.5, 2.12, 0.03, 0.68, 0.86, 1.33, 0.35, 0.0, 0.08, 0.03], "other_optical_frequencies_cm-1": [52, 74, 83, 102, 170, 187], "highest_polar_longitudinal_frequency_cm-1": 245}, "structure": {"cell": {"a": 5.198, "b": 9.618, "c": 8.353}, "sites": [["Ba", "2a", 0, 0.0756, 0], ["Sr", "2a", 0, 0.3314, 0.3726], ["Sr", "2b", 0.5, 0.174, 0.6678], ["Sr", "2b", 0.5, 0.4254, 0.0439], ["Si", "2a", 0, 0.3547, 0.7589], ["Si", "2b", 0.5, 0.1516, 0.2786]], "relaxed_in": "r²SCAN", "starting_structure": "a calculated one from the Alexandria database"}, "ground_state": {"method": "r²SCAN", "program": "dft", "energy_above_hull_meV_per_atom": 4, "magnetic_order": "none"}, "notes_on_the_results": {"notes": ["The k-mesh may be coarse for the vibrations. It wasn't refined further, since a small error in their forces would change the static permittivity by under 4%.", "The least direct gap is only 0.34 eV in r²SCAN, whose gaps are usually too narrow, so the electronic permittivity and the figures that grow with it may be too large. In our tests r²SCAN's ε∞ was 7% above measurement in GaAs, but 29% in Cu₂O, whose band edge has d states.", "Of the 15.7 that the ions add to the mean permittivity, 3.54 comes from the vibration at 84 cm⁻¹ (kinetic energy 47% Sr, 34% Ba and 19% Si), 3.50 from that at 164 cm⁻¹ (80% Si and 17% Sr) and 2.12 from that at 170 cm⁻¹ (70% Si and 30% Sr). The lowest vibration that adds 0.1 or more is at 53 cm⁻¹ (60% Ba and 37% Sr), and adds 0.78. The polar vibrations' mean frequency, weighted by what each adds and taken over inverse squares, is 103 cm⁻¹.", "The lowest optical vibration's kinetic energy is 73% Ba and 22% Sr, and the highest one's 95% Si.", "The remaining notes are on the crystal's structure and ground state.", "In r²SCAN, a gap as narrow as this crystal's is often half the real one, or less."]}, "run_times": {"this_property": ["r²SCAN DFPT Γ-point phonons, permittivity and Born charges with their ground state (12 atoms, 90 k-points, further k-points of its own for the field's response): 2.2 min on 16 vCPUs (AMD EPYC)."]}}